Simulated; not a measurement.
{"formula": "SrMnIn4", "space_group": "Cmcm", "property": "plasma frequency and Fermi velocity", "method": {"name": "r²SCAN", "program": "The DFT code and BoltzTraP2 26.3.1", "known_error": "In our tests on 28 metals, its plasma frequencies missed the measured ones by 13% in the median and were mostly too high, most of all in the magnets Fe and FeSn, at 1.7 and 2.6 times the measured."}, "notes": ["BoltzTraP2 interpolated the bands from 847 irreducible k-points. The sums over the Fermi surface are at 300 K, without spin–orbit coupling. The plasma frequency is Drude's, unscreened. All electrons are taken to have one mean free path λ, which isn't calculated. Correlations that make electrons heavier are left out.", "These are the figures of the magnetic order that is given, and can change much with that order.", "The remaining notes are on the crystal's structure and ground state.", "r²SCAN can give a metal moments that are too large, or that the real one lacks, and can choose the wrong order."], "values": {"plasma_frequency_eV": 4.35, "rms_fermi_velocity_1e5_m_per_s": 6.85, "resistivity_times_mean_free_path_1e-16_ohm_m2": 19.8, "lowest_plasma_frequency_eV": 3.84, "highest_plasma_frequency_eV": 5.01, "resistivity_times_mean_free_path_along_best_axis_1e-16_ohm_m2": 15.1, "resistivity_times_mean_free_path_along_worst_axis_1e-16_ohm_m2": 24.7, "spin_polarisation_of_current_percent": 19}, "structure": {"cell": {"a": 4.698, "b": 17.595, "c": 7.435}, "sites": [["Sr", "4c", 0, 0.3783, 0.25], ["Mn", "4c", 0, 0.7249, 0.25], ["In", "4a", 0, 0, 0], ["In", "4c", 0, 0.5688, 0.25], ["In", "8f", 0, 0.1814, 0.0515]], "relaxed_in": "r²SCAN", "starting_structure": "a calculated one from the Alexandria database"}, "ground_state": {"method": "r²SCAN", "program": "dft", "energy_above_hull_meV_per_atom": 46, "magnetic_order": "ferromagnetic"}, "notes_on_the_results": {"notes": ["The plasma frequency is 5.01 eV along a, 4.10 along c and 3.84 along b, with a root mean square of 4.35.", "The resistivity times λ is 15.1 × 10⁻¹⁶ Ω m² along a, 22.2 along c and 24.7 along b, with a harmonic mean of 19.8.", "The mean plasma frequency is 3.35 eV for the majority spin and 2.77 eV for the minority spin, which add in squares. In these sums the two spins have 0.14 and 0.26 states per eV and atom, with root-mean-square velocities of 9.00 and 5.39 × 10⁵ m/s. With one relaxation time, the current's spin polarisation is 19%, in favour of the majority spin."]}, "run_times": {"this_property": ["r²SCAN single point with band energies, 8 runs (12 atoms, 400 k-points, spin-polarised): from 25 s (bands at 51 k-points) to 2.0 min (bands at 320 k-points) on 16 vCPUs, summing to 8.8 min.", "BoltzTraP2, band interpolation and Boltzmann transport, 4 runs (12 atoms): from 6 s (13 bands, 51 irreducible k-points) to 14 s (14 bands, 847 irreducible k-points) on 4 vCPUs (AMD EPYC), summing to 37 s.", "Together these used 2.4 vCPU-hours."]}}